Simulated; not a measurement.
{"formula": "ErNiB4", "space_group": "I4/mmm", "property": "electric field gradients and quadrupole couplings", "method": {"name": "r²SCAN", "program": "our DFT code", "known_error": "In our tests on 74 crystals, 83 quadrupole couplings of various elements lay typically 10% from the measured ones, and within 25% four times in five, though small ones can be far off."}, "notes": ["The gradients are for atoms at rest. Vzz is the tensor's principal value of largest size. A coupling is the size of eQVzz/h, for the isotope's tabulated quadrupole moment Q (Stone, IAEA, INDC(NDS)-0833, 2021). A site's number counts its element's sites in the structure's order.", "The gradient at Ni is less sure than the known error says. In our repeats of gradients over 0.3 × 10²¹ V/m² that passed our other checks, our DFT code's and VASP's sizes differed by over a quarter at 17 of 48 sites of Ni and 12 of 44 of Ir, against 4% of all others.", "In our tests on five metals of lanthanides with 4f in the core, each relaxed in both codes, our DFT code's and VASP's gradients at atoms other than the lanthanide and Pt differed by up to a quarter, and small ones and their asymmetries by more.", "Any hyperfine field from the 4f moments of Er is left out.", "The remaining notes are on the crystal's structure and ground state.", "Er is calculated as trivalent, with its 4f electrons held in the core, so their moment and levels are left out. Its PAW file is pslibrary's, regenerated with an added f projector that was set by agreement with VASP."], "caution": "Some of these results are doubtful; see the notes after them.", "structure": {"cell": {"a": 7.465, "c": 8.46}, "sites": [["Er", "4d", 0, 0.5, 0.25], ["Er", "4e", 0, 0, 0.2962], ["Ni", "8i", 0.2277, 0, 0], ["B", "16l", 0.2239, 0.3884, 0], ["B", "16m", 0.2325, 0.2325, 0.1528]], "relaxed_in": "r²SCAN", "starting_structure": "a measured one from the Crystallography Open Database"}, "values": {"sites": {"Er1": {"Vzz_1e21_V_per_m2": null}, "Er2": {"Vzz_1e21_V_per_m2": null}, "Ni": {"Vzz_1e21_V_per_m2": -3.44, "asymmetry": 0.74, "isotope": "61Ni", "quadrupole_coupling_size_MHz": 13.5, "highest_NQR_line_MHz": 7.34}, "B1": {"Vzz_1e21_V_per_m2": -0.87, "asymmetry": 0.5, "Vzz_axis": "at right angles to c (towards a neighbouring B)", "isotope": "11B", "quadrupole_coupling_size_MHz": 0.851, "highest_NQR_line_MHz": 0.443}, "B2": {"Vzz_1e21_V_per_m2": -1.03, "asymmetry": 0.4, "Vzz_axis": "at 20° to its shortest bond (to B)", "isotope": "11B", "quadrupole_coupling_size_MHz": 1.01, "highest_NQR_line_MHz": 0.517}}}, "ground_state": {"method": "r²SCAN", "program": "our DFT code", "energy_above_hull_meV_per_atom": 0, "magnetic_order_without_4f_moments": "none"}, "notes_on_the_results": {"notes": ["In 10²¹ V/m², Vzz comes out as −0.1 (asymmetry 0.00) at Er1 and −8.04 (asymmetry 0.00) at Er2. That isn't given as a value, since the 4f electrons are frozen as a round shell, which leaves out their own gradient.", "By Löwdin's projections, B1's p orbital along the axis of Vzz holds 0.91 electrons, and the two across it 0.84 each on average; B2's p orbital along the axis of Vzz holds 0.90 electrons, and the two across it 0.88 each on average. These counts move charge from anions to cations, so they compare only between sites with like neighbours, and to about 0.03 electron. In our tests an imbalance of under 0.2 electron followed the gradient poorly.", "At Ni, a coarser mesh of k-points may change the gradient by up to a quarter, or by 0.04 × 10²¹ V/m² where it is small.", "The remaining notes are on the crystal's structure and ground state.", "Learned potentials relaxed some other structures of this formula and put them higher, and DFT didn't calculate them, so one may still be lower."]}, "run_times": {"this_property": ["Our DFT code, r²SCAN single point with electric field gradients, 2 runs (24 atoms): 12 s (384 k-points) and 22 s (864 k-points) on 16 vCPUs (AMD EPYC).", "Our DFT code, r²SCAN single point (24 atoms, 384 k-points): 14 s on 16 vCPUs (AMD EPYC).", "Together these used 13 vCPU-minutes."]}}